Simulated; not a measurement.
{"material": "KTaO₃/Sr₀.₅Pb₀.₅SnO₃ on SrSnO₃(001)", "family": "junctions of perovskite oxides", "design": {"substrate": "SrSnO3", "face": "001", "first": "KTaO3", "second": "Sr0.5Pb0.5SnO3"}, "junction": "KTaO₃/Sr₀.₅Pb₀.₅SnO₃ on SrSnO₃(001)", "structure": "perovskite", "substrate": "SrSnO₃", "face": "(001)", "method": {"program": "dft", "version": "0.2.0 for most permittivities and relaxations of superlattices", "settings": "PAW at 520 eV. Each layer is relaxed in r²SCAN as a strained bulk crystal. Its band edges are those of a dielectric-dependent hybrid, which is PBE0 with its share of exact exchange set once to the inverse of the layer's electronic permittivity in r²SCAN. r²SCAN adds the shifts from a finer k-mesh and from spin–orbit coupling. The potentials at the atoms of an r²SCAN superlattice line up the two layers, whose middles are held while the interfaces relax, and the barriers are the mean of its two interfaces'."}, "check_against_measurements": {"summary": "The barrier for holes was compared with five measured junctions (Schafranek et al., 2011; Treske et al., 2015; Baniecki et al., 2017; Kim et al., 2019; Hoffmann et al., 2026), which are too few for a verdict. Two of the five are photoemission values that their authors think 0.3 and 0.4 eV too small, and two more junctions were left out since laboratories disagree. Its mean error was 0.58 eV in a value, more than the measured values' mean size of 0.34 eV, and 0.43 eV in a change between two junctions, which beats predicting no change (0.73 eV) only through one of the five. Two barriers calculated as 1.1 eV were measured as 0.16 and 0.30 eV, and one calculated as −0.54 eV as 0.15 eV. HSE06, which hadn't been chosen beforehand, did better on the same five, with 0.37 eV in a value and 0.16 eV in a change. The barrier for electrons did worse than predicting no change, with a mean error of 1.2 eV on six junctions, whose values were derived from valence offsets and gaps, or from tunnelling fits that their authors call underestimates (Kim et al., 2017 and 2019; Cho et al., 2021). Alloys and the gaps are unchecked.", "properties": {"barrier for holes": {"bar": "missed, with too few cases, an error in a change of 0.43 eV, against a bar of 0.35 and 0.73 for predicting no change, and an error in a value of 0.58 eV, against a bar of 0.17", "least_change_taken_as_resolved": "0.75 eV"}}, "failed": {"barrier for electrons": "an error in a change of 0.83 eV, against a bar of 0.13 and 0.27 for predicting no change"}}, "warnings": "An alloy is one small ordered cell, the interfaces are undoped, and the atoms don't vibrate. Whether a layer could be grown, or would relax its strain, separate or take another structure, is untested. Each bulk layer keeps a centre of inversion, so a ferroelectric is calculated unpolarised. The superlattice's free planes can polarise. In five junctions with a titanate, barring their moves in the plane changed the r²SCAN line-up by up to 0.05 eV. Relaxed in the DFT code's r²SCAN, eleven alloys' lattice constants lay from 0.1% below to 0.8% above the interpolated ones, so an alloy's strains can be out by that much. Two B cations in equal amounts are in rock-salt order, whose gap may be far from a random alloy's. The layers share an AO plane at one interface and a BO₂ plane at the other, and the barriers are the mean of the two. Those planes leave no charge even where the cations' valences differ, so any electron gas is left out.", "definitions": "The barrier for electrons is the second layer's conduction edge less the first's, and that for holes is the first's valence edge less the second's. Of the four methods, the last is the result, and the only one that the check against measurements speaks of. The substrate only sets the lattice in the plane. Strain is positive under tension, against a lattice that in an alloy is interpolated linearly between calculated ones.", "barriers_from_the_first_layer_into_the_second_eV": {"r²SCAN": {"electrons": 0.208, "holes": -0.476}, "HSE06": {"electrons": 0.07, "holes": -0.612}, "dielectric-dependent hybrid": {"electrons": 0.072, "holes": -0.536}, "that hybrid with spin–orbit coupling": {"electrons": 0.202, "holes": -0.542}}, "calculated_alignment": "staggered (type II)", "layers": [{"material": "KTaO₃", "is_an_ordered_model_of_an_alloy": false, "strains_along_the_cell_vectors_in_the_plane_percent": [1.42, 1.42], "principal_strains_in_the_plane_percent": [1.42, 1.42], "strain_along_the_growth_percent": -0.49, "mean_bonds_A": {"Ta–O": 2.011}, "mean_B_O_B_angles_degrees": {"in the plane": 180.0, "across the plane": 180.0}, "electronic_permittivity_r2scan": 4.95, "share_of_exact_exchange": 0.202, "orbitals_of_the_edges_r2scan": {"valence": {"O 2p": 1.0}, "conduction": {"Ta 5d": 1.0}}, "gap_eV": {"r²SCAN": 2.524, "HSE06": 3.469, "dielectric-dependent hybrid": 3.796, "that hybrid with spin–orbit coupling": 3.658}, "structure_before_relaxing_A": {"symbols": ["O", "O", "O", "O", "O", "O", "O", "O", "O", "O", "O", "O", "Ta", "Ta", "Ta", "Ta", "K", "K", "K", "K"], "cell": [[5.723, 0.0, 0.0], [0.0, 5.723, 0.0], [0.0, 0.0, 7.912882]], "positions": [[1.287675, 1.573825, -0.197832], [4.149175, 1.287675, 0.197832], [1.573825, 4.435325, -0.197832], [4.435325, 4.149175, 0.197832], [0.286135, 0.0, 1.97822], [2.575365, 2.8615, 1.97822], [1.287675, 1.573825, 4.154273], [4.149175, 1.287675, 3.758609], [1.573825, 4.435325, 4.154273], [4.435325, 4.149175, 3.758609], [-0.286135, 0.0, 5.934661], [3.147635, 2.8615, 5.934661], [0.0, 0.0, 0.0], [2.8615, 2.8615, 0.0], [0.0, 0.0, 3.956441], [2.8615, 2.8615, 3.956441], [2.8615, 0.0, 1.97822], [0.0, 2.8615, 1.97822], [2.8615, 0.0, 5.934661], [0.0, 2.8615, 5.934661]]}, "structure_after_relaxing_A": {"symbols": ["O", "O", "O", "O", "O", "O", "O", "O", "O", "O", "O", "O", "Ta", "Ta", "Ta", "Ta", "K", "K", "K", "K"], "cell": [[5.723, 0.0, 0.0], [0.0, 5.723, 0.0], [0.0, 0.0, 7.941116]], "positions": [[1.430734, 1.430752, 7.94092], [4.292234, 1.430748, 0.000196], [1.430766, 4.292252, 7.94092], [4.292266, 4.292248, 0.000196], [0.000308, 1.4e-05, 1.985279], [2.861192, 2.861514, 1.985279], [1.430734, 1.430752, 3.970755], [4.292234, 1.430748, 3.970362], [1.430766, 4.292252, 3.970755], [4.292266, 4.292248, 3.970362], [5.722692, -1.4e-05, 5.955837], [2.861808, 2.861486, 5.955837], [0.0, -0.0, 0.0], [2.8615, 2.8615, 0.0], [0.0, -0.0, 3.970558], [2.8615, 2.8615, 3.970558], [2.861526, -7.7e-05, 1.985279], [-2.6e-05, 2.861423, 1.985279], [2.861474, 7.7e-05, 5.955837], [2.6e-05, 2.861577, 5.955837]]}}, {"material": "Sr₀.₅Pb₀.₅SnO₃", "is_an_ordered_model_of_an_alloy": true, "strains_along_the_cell_vectors_in_the_plane_percent": [-0.31, -0.31], "principal_strains_in_the_plane_percent": [-0.31, -0.31], "strain_along_the_growth_percent": 0.25, "mean_bonds_A": {"Sn–O": 2.062}, "mean_B_O_B_angles_degrees": {"in the plane": 158.7, "across the plane": 159.3}, "electronic_permittivity_r2scan": 4.72, "share_of_exact_exchange": 0.212, "orbitals_of_the_edges_r2scan": {"valence": {"O 2s": 0.005, "O 2p": 0.745, "Sn 5p": 0.009, "Pb 6s": 0.237}, "conduction": {"O 2s": 0.148, "O 2p": 0.261, "Sn 5s": 0.531, "Sr 5s": 0.016, "Pb 6s": 0.041}}, "gap_eV": {"r²SCAN": 2.256, "HSE06": 2.927, "dielectric-dependent hybrid": 3.332, "that hybrid with spin–orbit coupling": 3.318}, "structure_before_relaxing_A": {"symbols": ["O", "O", "O", "O", "O", "O", "O", "O", "O", "O", "O", "O", "Sn", "Sn", "Sn", "Sn", "Sr", "Pb", "Sr", "Pb"], "cell": [[5.723, 0.0, 0.0], [0.0, 5.723, 0.0], [0.0, 0.0, 8.134312]], "positions": [[1.287675, 1.573825, -0.203358], [4.149175, 1.287675, 0.203358], [1.573825, 4.435325, -0.203358], [4.435325, 4.149175, 0.203358], [0.28615, 0.0, 2.033578], [2.57535, 2.8615, 2.033578], [1.287675, 1.573825, 4.270514], [4.149175, 1.287675, 3.863798], [1.573825, 4.435325, 4.270514], [4.435325, 4.149175, 3.863798], [-0.28615, 0.0, 6.100734], [3.14765, 2.8615, 6.100734], [0.0, 0.0, 0.0], [2.8615, 2.8615, 0.0], [0.0, 0.0, 4.067156], [2.8615, 2.8615, 4.067156], [2.8615, 0.0, 2.033578], [0.0, 2.8615, 2.033578], [2.8615, 0.0, 6.100734], [0.0, 2.8615, 6.100734]]}, "structure_after_relaxing_A": {"symbols": ["O", "O", "O", "O", "O", "O", "O", "O", "O", "O", "O", "O", "Sn", "Sn", "Sn", "Sn", "Sr", "Pb", "Sr", "Pb"], "cell": [[5.723, 0.0, 0.0], [0.0, 5.723, 0.0], [0.0, 0.0, 8.139201]], "positions": [[1.269387, 1.591117, 7.830857], [4.085059, 1.227933, 0.242924], [1.637941, 4.495067, 7.896277], [4.453613, 4.131883, 0.308344], [0.366827, 0.067985, 2.0348], [2.494257, 2.901111, 2.0348], [1.269387, 1.591117, 4.377944], [4.085059, 1.227933, 3.826676], [1.637941, 4.495067, 4.312525], [4.453613, 4.131883, 3.761257], [5.356173, -0.067985, 6.104401], [3.228743, 2.821889, 6.104401], [-0.0, -0.0, -0.0], [2.8615, 2.8615, 0.0], [-0.0, -0.0, 4.0696], [2.8615, 2.8615, 4.0696], [2.888039, -0.133872, 2.0348], [-0.031178, 2.760617, 2.0348], [2.834961, 0.133872, 6.104401], [0.031178, 2.962383, 6.104401]]}}], "superlattice": {"thicknesses_A": {"KTaO₃": 21.8, "Sr₀.₅Pb₀.₅SnO₃": 26.5}, "atoms_held": [1, 3, 6, 8, 11, 14, 17, 20, 23, 26, 29, 31, 34, 36, 39, 42, 45, 48, 51, 53, 56, 59, 63, 66, 70, 73, 76, 79, 82, 85, 89, 92, 95, 98, 102, 105, 108, 111, 115, 118], "structure_before_relaxing_A": {"symbols": ["O", "O", "O", "O", "O", "O", "O", "O", "O", "O", "O", "O", "O", "O", "O", "O", "O", "O", "O", "O", "O", "O", "O", "O", "O", "O", "O", "O", "O", "O", "O", "O", "O", "Ta", "Ta", "Ta", "Ta", "Ta", "Ta", "Ta", "Ta", "Ta", "Ta", "Ta", "K", "K", "K", "K", "K", "K", "K", "K", "K", "K", "K", "O", "O", "O", "O", "O", "O", "O", "O", "O", "O", "O", "O", "O", "O", "O", "O", "O", "O", "O", "O", "O", "O", "O", "O", "O", "O", "O", "O", "O", "O", "O", "O", "O", "O", "O", "O", "O", "O", "O", "Sn", "Sn", "Sn", "Sn", "Sn", "Sn", "Sn", "Sn", "Sn", "Sn", "Sn", "Sn", "Sn", "Sr", "Sr", "Sr", "Pb", "Pb", "Pb", "Sr", "Sr", "Sr", "Sr", "Pb", "Pb", "Pb"], "cell": [[5.723, 0.0, 0.0], [0.0, 5.723, 0.0], [0.0, 0.0, 48.290472]], "positions": [[1.430734, 1.430752, 48.290276], [1.430734, 1.430752, 7.94092], [1.430734, 1.430752, 15.882036], [4.292234, 1.430748, 7.941312], [4.292234, 1.430748, 15.882428], [1.430766, 4.292252, 48.290276], [1.430766, 4.292252, 7.94092], [1.430766, 4.292252, 15.882036], [4.292266, 4.292248, 7.941312], [4.292266, 4.292248, 15.882428], [0.000308, 1.4e-05, 1.985279], [0.000308, 1.4e-05, 9.926395], [0.000308, 1.4e-05, 17.867511], [2.861192, 2.861514, 1.985279], [2.861192, 2.861514, 9.926395], [2.861192, 2.861514, 17.867511], [1.430734, 1.430752, 3.970755], [1.430734, 1.430752, 11.911871], [1.430734, 1.430752, 19.852987], [4.292234, 1.430748, 3.970362], [4.292234, 1.430748, 11.911478], [4.292234, 1.430748, 19.852594], [1.430766, 4.292252, 3.970755], [1.430766, 4.292252, 11.911871], [1.430766, 4.292252, 19.852987], [4.292266, 4.292248, 3.970362], [4.292266, 4.292248, 11.911478], [4.292266, 4.292248, 19.852594], [5.722692, 5.722986, 5.955837], [5.722692, 5.722986, 13.896953], [2.861808, 2.861486, 5.955837], [2.861808, 2.861486, 13.896953], [2.861808, 2.861486, 21.838069], [0.0, 0.0, -0.0], [0.0, 0.0, 7.941116], [0.0, 0.0, 15.882232], [2.8615, 2.8615, 7.941116], [2.8615, 2.8615, 15.882232], [0.0, 0.0, 3.970558], [0.0, 0.0, 11.911674], [0.0, 0.0, 19.85279], [2.8615, 2.8615, 3.970558], [2.8615, 2.8615, 11.911674], [2.8615, 2.8615, 19.85279], [2.861526, 5.722923, 1.985279], [2.861526, 5.722923, 9.926395], [2.861526, 5.722923, 17.867511], [5.722974, 2.861423, 1.985279], [5.722974, 2.861423, 9.926395], [5.722974, 2.861423, 17.867511], [2.861474, 7.7e-05, 5.955837], [2.861474, 7.7e-05, 13.896953], [2.6e-05, 2.861577, 5.955837], [2.6e-05, 2.861577, 13.896953], [2.6e-05, 2.861577, 21.838069], [1.269387, 1.591117, 23.564525], [1.269387, 1.591117, 31.703726], [1.269387, 1.591117, 39.842927], [4.085059, 1.227933, 24.115793], [4.085059, 1.227933, 32.254994], [4.085059, 1.227933, 40.394195], [4.085059, 1.227933, 0.242924], [1.637941, 4.495067, 23.629945], [1.637941, 4.495067, 31.769146], [1.637941, 4.495067, 39.908347], [4.453613, 4.131883, 24.181213], [4.453613, 4.131883, 32.320414], [4.453613, 4.131883, 40.459615], [4.453613, 4.131883, 0.308344], [0.366827, 0.067985, 25.907669], [0.366827, 0.067985, 34.04687], [0.366827, 0.067985, 42.186071], [2.494257, 2.901111, 25.907669], [2.494257, 2.901111, 34.04687], [2.494257, 2.901111, 42.186071], [1.269387, 1.591117, 28.250813], [1.269387, 1.591117, 36.390014], [1.269387, 1.591117, 44.529215], [4.085059, 1.227933, 27.699545], [4.085059, 1.227933, 35.838746], [4.085059, 1.227933, 43.977947], [1.637941, 4.495067, 28.185394], [1.637941, 4.495067, 36.324595], [1.637941, 4.495067, 44.463796], [4.453613, 4.131883, 27.634126], [4.453613, 4.131883, 35.773327], [4.453613, 4.131883, 43.912528], [5.356173, 5.655015, 21.838069], [5.356173, 5.655015, 29.97727], [5.356173, 5.655015, 38.116471], [5.356173, 5.655015, 46.255672], [3.228743, 2.821889, 29.97727], [3.228743, 2.821889, 38.116471], [3.228743, 2.821889, 46.255672], [0.0, 0.0, 23.872869], [0.0, 0.0, 32.01207], [0.0, 0.0, 40.151271], [2.8615, 2.8615, 23.872869], [2.8615, 2.8615, 32.01207], [2.8615, 2.8615, 40.151271], [2.8615, 2.8615, 0.0], [0.0, 0.0, 27.942469], [0.0, 0.0, 36.08167], [0.0, 0.0, 44.220871], [2.8615, 2.8615, 27.942469], [2.8615, 2.8615, 36.08167], [2.8615, 2.8615, 44.220871], [2.888039, 5.589128, 25.907669], [2.888039, 5.589128, 34.04687], [2.888039, 5.589128, 42.186071], [5.691822, 2.760617, 25.907669], [5.691822, 2.760617, 34.04687], [5.691822, 2.760617, 42.186071], [2.834961, 0.133872, 21.838069], [2.834961, 0.133872, 29.97727], [2.834961, 0.133872, 38.116471], [2.834961, 0.133872, 46.255672], [0.031178, 2.962383, 29.97727], [0.031178, 2.962383, 38.116471], [0.031178, 2.962383, 46.255672]]}, "structure_after_relaxing_A": {"symbols": ["O", "O", "O", "O", "O", "O", "O", "O", "O", "O", "O", "O", "O", "O", "O", "O", "O", "O", "O", "O", "O", "O", "O", "O", "O", "O", "O", "O", "O", "O", "O", "O", "O", "Ta", "Ta", "Ta", "Ta", "Ta", "Ta", "Ta", "Ta", "Ta", "Ta", "Ta", "K", "K", "K", "K", "K", "K", "K", "K", "K", "K", "K", "O", "O", "O", "O", "O", "O", "O", "O", "O", "O", "O", "O", "O", "O", "O", "O", "O", "O", "O", "O", "O", "O", "O", "O", "O", "O", "O", "O", "O", "O", "O", "O", "O", "O", "O", "O", "O", "O", "O", "Sn", "Sn", "Sn", "Sn", "Sn", "Sn", "Sn", "Sn", "Sn", "Sn", "Sn", "Sn", "Sn", "Sr", "Sr", "Sr", "Pb", "Pb", "Pb", "Sr", "Sr", "Sr", "Sr", "Pb", "Pb", "Pb"], "cell": [[5.723, 0.0, 0.0], [0.0, 5.723, 0.0], [0.0, 0.0, 48.290472]], "positions": [[1.425521, 1.385623, 48.094792], [1.430734, 1.430752, 7.94092], [1.40339, 1.42423, 15.873229], [4.292234, 1.430748, 7.941312], [4.270026, 1.442862, 15.890224], [1.416371, 4.34506, 48.112358], [1.430766, 4.292252, 7.94092], [1.407713, 4.303131, 15.874496], [4.292266, 4.292248, 7.941312], [4.264649, 4.284177, 15.893782], [0.053103, 0.012401, 1.972586], [0.000308, 1.4e-05, 9.926395], [0.013035, -0.005361, 17.866319], [2.78381, 2.857991, 2.031264], [2.861192, 2.861514, 9.926395], [2.808877, 2.848117, 17.863654], [1.404796, 1.420999, 4.002407], [1.430734, 1.430752, 11.911871], [1.440189, 1.388495, 19.928808], [4.275797, 1.440477, 3.963357], [4.292234, 1.430748, 11.911478], [4.278691, 1.407777, 19.810551], [1.405927, 4.312055, 3.996976], [1.430766, 4.292252, 11.911871], [1.456213, 4.303954, 19.915337], [4.276117, 4.288971, 3.958976], [4.292266, 4.292248, 11.911478], [4.265669, 4.298019, 19.802295], [5.701732, 5.723707, 5.962265], [5.722692, 5.722986, 13.896953], [2.856776, 2.864426, 5.961936], [2.861808, 2.861486, 13.896953], [2.985665, 2.833763, 21.782772], [-0.021368, 0.015161, 0.010766], [0.0, 0.0, 7.941116], [0.099499, 0.011751, 15.878757], [2.8615, 2.8615, 7.941116], [2.956149, 2.872198, 15.879604], [0.107478, 0.006124, 3.986716], [0.0, 0.0, 11.911674], [-0.005522, 0.091064, 19.857094], [2.965084, 2.865879, 3.962483], [2.8615, 2.8615, 11.911674], [2.879404, 2.959025, 19.853755], [2.888254, 5.73139, 1.997265], [2.861526, 5.722923, 9.926395], [2.883867, 5.751904, 17.843898], [5.749906, 2.873033, 1.987861], [5.722974, 2.861423, 9.926395], [5.751948, 2.8912, 17.860798], [2.890146, 0.00202, 5.964755], [2.861474, 7.7e-05, 13.896953], [0.024494, 2.864675, 5.965465], [2.6e-05, 2.861577, 13.896953], [0.006604, 2.912192, 21.883489], [1.33795, 1.520072, 23.674173], [1.269387, 1.591117, 31.703726], [1.261749, 1.598152, 39.860106], [4.109914, 1.224702, 23.987306], [4.085059, 1.227933, 32.254994], [4.075568, 1.217513, 40.384817], [4.332289, 1.414371, -0.003838], [1.657787, 4.49041, 23.688919], [1.637941, 4.495067, 31.769146], [1.642844, 4.499058, 39.925456], [4.42562, 4.155886, 24.09303], [4.453613, 4.131883, 32.320414], [4.456436, 4.127671, 40.458836], [4.310455, 4.346715, 0.021485], [0.318217, 0.070116, 25.913002], [0.366827, 0.067985, 34.04687], [0.337494, 0.076199, 42.184298], [2.527478, 2.887996, 25.91002], [2.494257, 2.901111, 34.04687], [2.51784, 2.888717, 42.187306], [1.244638, 1.614716, 28.218275], [1.269387, 1.591117, 36.390014], [1.214972, 1.635841, 44.474478], [4.060086, 1.201137, 27.715903], [4.085059, 1.227933, 35.838746], [4.046378, 1.173353, 44.059424], [1.655668, 4.511224, 28.164365], [1.637941, 4.495067, 36.324595], [1.687114, 4.535692, 44.410795], [4.484552, 4.099584, 27.650725], [4.453613, 4.131883, 35.773327], [4.507653, 4.071203, 44.005433], [5.552908, 5.687977, 21.787536], [5.362223, 5.651825, 29.978762], [5.356173, 5.655015, 38.116471], [5.507115, 5.666923, 46.269825], [3.22261, 2.819276, 29.977996], [3.228743, 2.821889, 38.116471], [3.138803, 2.856584, 46.252006], [0.027587, -0.018359, 23.873779], [0.0, 0.0, 32.01207], [-0.005158, -0.00255, 40.146497], [2.855673, 2.84986, 23.871395], [2.8615, 2.8615, 32.01207], [2.869002, 2.860446, 40.147883], [2.859054, 2.877443, 0.006263], [-0.006979, -0.003868, 27.943553], [0.0, 0.0, 36.08167], [0.014636, -0.007377, 44.219086], [2.871043, 2.863229, 27.941372], [2.8615, 2.8615, 36.08167], [2.847075, 2.847331, 44.222559], [2.882439, 5.609231, 25.866349], [2.888039, 5.589128, 34.04687], [2.885909, 5.585832, 42.191365], [5.737597, 2.74835, 25.876105], [5.691822, 2.760617, 34.04687], [5.72392, 2.745633, 42.192655], [2.863004, 0.095354, 21.905113], [2.832522, 0.137653, 29.970441], [2.834961, 0.133872, 38.116471], [2.865608, 0.056971, 46.295817], [0.026339, 2.965354, 29.96173], [0.031178, 2.962383, 38.116471], [-0.055477, 2.934974, 46.272251]]}}, "run_times": ["r²SCAN relaxation of a strained layer in the DFT code, 4 runs (20 atoms): 35 to 85 s each on 16 vCPUs (Intel Xeon).", "r²SCAN bands and permittivity of a strained layer in the DFT code, 2 runs (20 atoms): 44 to 205 s each on 16 vCPUs (AMD EPYC, Intel Xeon).", "r²SCAN, HSE06, dielectric-dependent hybrid and spin–orbit levels of a strained layer in the DFT code, 2 runs (20 atoms): 90 to 138 s each on 16 vCPUs (AMD EPYC).", "r²SCAN relaxation of the superlattice (120 atoms): 489 s on 16 vCPUs (Intel Xeon)."]}